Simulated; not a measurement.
{"formula": "CaRu2GeP", "space_group": "I4mm", "property": "surface energy and work function", "of": {"face": "(0 0 1)", "terminations": ["P, with 2 Ru at 1.02 Å beneath it as cut", "Ca, with Ge at 1.25 Å beneath it as cut"]}, "method": {"name": "r²SCAN on a slab", "program": "dft", "known_error": "In our r²SCAN tests, work functions were 0.2 eV too low on average and up to 0.7 (37 faces of 16 crystals), and five elements' mean surface energies within 21% of measurement; compounds' are untested."}, "notes": ["The surface stress is rough: in our test on one face of a metal, it went from 0.8 to 1.9 N/m with the mesh and the thickness.", "The cut breaks 23.3 Ca–P (3.24 Å), 23.3 Ca–Ru (3.17 Å) and 5.8 Ge–P (2.64 Å) bonds per nm², for the two new faces together.", "The slab's two sides differ, so its energy and stress are their means, and any pair of numbers is in the order of the terminations.", "The slab is bare and stoichiometric. A learned potential (PET-OMat) chose its cut and starting positions, from which r²SCAN relaxed it, with its middle held. A reconstruction may have been missed, and no other thickness was tried."], "structure": {"cell": {"a": 4.141, "c": 9.885}, "sites": [["Ca", "2a", 0, 0, 0], ["Ru", "4b", 0, 0.5, 0.2431], ["Ge", "2a", 0, 0, 0.3731], ["P", "2a", 0, 0, 0.6397]], "relaxed_in": "r²SCAN", "starting_structure": "a calculated one from the Open Quantum Materials Database", "slab": {"atoms": 15, "thickness_A": 14.8, "surface_cell": {"a": 4.14, "b": 4.14, "gamma": 90.0}}}, "values": {"mean_surface_energy_J_per_m2": 1.05, "work_function_eV": [5.44, 2.45], "mean_tensile_surface_stress_averaged_over_directions_N_per_m": 0.3, "outer_atoms_move_out_from_slab_middle_A": [{"P": -0.11}, {"Ca": -0.24}]}, "ground_state": {"method": "r²SCAN", "program": "dft", "energy_above_hull_meV_per_atom": 0, "magnetic_order": "none"}, "notes_on_the_results": {"notes": ["Another cut of this face gives 0.96 J/m², as the mean of its two sides."]}, "run_times": {"this_property": ["The learned potential PET-OMat, first guess at the structure, which DFT may not use (5 atoms): 12 s on 4 vCPUs (AMD EPYC).", "The learned potential PET-OMat, screening and relaxations of candidate slabs, 3 runs (at most 112 atoms): from 43 s (1 face) to 1.9 min (12 faces) on 16 vCPUs, summing to 3.5 min.", "r²SCAN relaxation in a fixed cell, 5 runs (cell with vacuum): from 12 s (15 atoms, 81 k-points, 5 steps) to 62 s (30 atoms, 45 k-points, 5 steps) on 16 vCPUs, summing to 3.3 min.", "r²SCAN single point, 4 runs: from 19 s (5 atoms, 14×14×14 k-mesh) to 82 s (5 atoms, 2,548 k-points) on 4 vCPUs (AMD EPYC), summing to 3.5 min.", "r²SCAN single point, 5 runs: from 32 s (20 atoms, 196 k-points, cell with vacuum) to 1.9 min (30 atoms, 100 k-points, cell with vacuum) on 16 vCPUs, summing to 6.3 min.", "Together these used 3.7 vCPU-hours.", "These runs were for 5 cuts of its faces together."]}}